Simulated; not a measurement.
{"formula": "CsBaCrF6", "space_group": "Imma", "property": "a calculation that gave no result", "of": {"calculation": "magnetocrystalline anisotropy", "settings": {"functional": "r2SCAN", "self-consistent": false}}, "method": {"name": "magnetocrystalline anisotropy, for the crystal as relaxed in r²SCAN+U (U = 1 eV on Cr)", "program": "dft"}, "notes": ["The remaining notes are on the crystal's structure and ground state.", "In our tests on five chlorides and bromides, the gap in r²SCAN with a U was up to 1.5 eV too narrow. We have tested no fluoride, whose gap may be several eV too narrow.", "r²SCAN+U can choose the wrong magnetic order, or give one to a crystal that really has none."], "caution": "The crystal's structure or ground state is in some doubt; see the notes after the results.", "structure": {"cell": {"a": 7.528, "b": 8.55, "c": 10.51}, "sites": [["Cs", "4e", 0, 0.25, 0.5947], ["Ba", "4a", 0, 0, 0], ["Cr", "4c", 0.25, 0.25, 0.25], ["F", "4e", 0, 0.25, 0.194], ["F", "4e", 0, 0.25, 0.874], ["F", "16j", 0.2114, 0.093, 0.3746]], "relaxed_in": "r²SCAN+U (U = 1 eV on Cr)", "starting_structure": "a calculated one from the Alexandria database"}, "ground_state": {"method": "r²SCAN+U", "program": "dft", "energy_above_hull_meV_per_atom": 46, "magnetic_order": "ferromagnetic", "kind_of_order_is_decided_in_this_method": false}, "notes_on_the_results": {"notes": ["The anisotropy is not settled, since the spins' response to spin–orbit coupling comes out unstable in second variation. Self-consistent runs, which don't need that response, weren't made. An unstable response may be the method's fault, or the calculated collinear order may be no minimum.", "The remaining notes are on the crystal's structure and ground state.", "The crystal lies 46 meV per atom above another structure of this formula, one from our own calculations in space group C2/m.", "The magnetic order is undecided, since the lowest states are too close to rank with confidence.", "The gap depends on the order: in r²SCAN+U and on the same k-points, another state, with opposed spins and no net moment, has a gap that is 0.39 eV wider."]}, "run_times": {"this_calculation": ["r²SCAN single point with force-theorem magnetic anisotropy, stopped by an error, 3 runs (18 atoms, 3×3×3 k-mesh, spin-polarised): 24 to 61 s each on 16 vCPUs (Intel Xeon), summing to 2.1 min.", "r²SCAN single point (18 atoms, 3×3×3 k-mesh, spin-polarised): 41 s on 4 vCPUs (Intel Xeon).", "pymatgen, Ewald sums of magnetic dipoles: 1 s on 4 vCPUs (Intel Xeon).", "Together these used 37 vCPU-minutes."]}}